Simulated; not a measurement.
{"formula": "MgRuGa5", "space_group": "P4/mmm", "property": "plasma frequency and Fermi velocity", "method": {"name": "r²SCAN", "program": "The DFT code and BoltzTraP2 26.3.1", "known_error": "In our tests on 28 metals, its plasma frequencies missed the measured ones by 13% in the median and were mostly too high, most of all in the magnets Fe and FeSn, at 1.7 and 2.6 times the measured."}, "notes": ["BoltzTraP2 interpolated the bands from 1056 irreducible k-points. The sums over the Fermi surface are at 300 K, without spin–orbit coupling. The plasma frequency is Drude's, unscreened. All electrons are taken to have one mean free path λ, which isn't calculated. Correlations that make electrons heavier are left out."], "structure": {"cell": {"a": 4.487, "c": 5.854}, "sites": [["Mg", "1a", 0, 0, 0], ["Ru", "1b", 0, 0, 0.5], ["Ga", "1c", 0.5, 0.5, 0], ["Ga", "4i", 0, 0.5, 0.2839]], "relaxed_in": "r²SCAN", "starting_structure": "a calculated one from the Alexandria database"}, "values": {"plasma_frequency_eV": 4.64, "rms_fermi_velocity_1e5_m_per_s": 6.83, "resistivity_times_mean_free_path_1e-16_ohm_m2": 16.6, "lowest_plasma_frequency_eV": 4.6, "highest_plasma_frequency_eV": 4.66, "resistivity_times_mean_free_path_along_best_axis_1e-16_ohm_m2": 16.4, "resistivity_times_mean_free_path_along_worst_axis_1e-16_ohm_m2": 16.9}, "ground_state": {"method": "r²SCAN", "program": "dft", "energy_above_hull_meV_per_atom": 108, "magnetic_order": "none"}, "notes_on_the_results": {"notes": ["The plasma frequency is 4.66 eV in the ab plane and 4.60 along c, with a root mean square of 4.64. On their own k-mesh, these sums have 0.30 states per eV and atom at the Fermi level.", "The resistivity times λ is 16.4 × 10⁻¹⁶ Ω m² in the ab plane and 16.9 along c, with a harmonic mean of 16.6."]}, "run_times": {"this_property": ["r²SCAN single point with band energies, 2 runs (7 atoms, 360 k-points): 11 s (bands at 75 k-points) and 14 s (bands at 168 k-points) on 4 vCPUs (Intel Xeon).", "r²SCAN single point with band energies, 5 runs (7 atoms, 360 k-points): from 7 s (bands at 320 k-points) to 12 s (bands at 1,056 k-points) on 16 vCPUs, summing to 44 s.", "BoltzTraP2, band interpolation and Boltzmann transport, 4 runs (7 atoms, 4 bands): from 8 s (75 irreducible k-points) to 13 s (1,056 irreducible k-points) on 4 vCPUs (AMD EPYC), summing to 40 s.", "Together these used 16 vCPU-minutes."]}}